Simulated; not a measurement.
{"formula": "Ba6N2Te3", "space_group": "R-3c", "property": "band gap under pressure", "method": {"name": "r²SCAN+rVV10, from cells of slightly less and more volume with the shape and atoms relaxed, at 0 K", "program": "dft", "known_error": "In our tests of r²SCAN on nine mostly stiff crystals without moments, the gap's dE/d ln V was on average 1.0 eV from the measured one and its dE/dP 7 meV per GPa, though a soft crystal's error per GPa can be many times that."}, "notes": ["The slopes leave out spin–orbit coupling, which can change them.", "The remaining notes are on the crystal's structure and ground state.", "The gap in r²SCAN+rVV10 is typically 20 to 30% too narrow, by our tests."], "caution": "Some of these results are doubtful; see the notes after them.", "structure": {"cell": {"a": 13.337, "c": 14.47}, "sites": [["Ba", "36f", 0.0311, 0.1681, 0.3788], ["N", "6a", 0, 0, 0.25], ["N", "6b", 0, 0, 0], ["Te", "18e", 0.3894, 0, 0.25]], "relaxed_in": "r²SCAN+rVV10", "starting_structure": "a guess, made by putting other elements into another crystal's structure, and relaxing or resizing it with learned potentials"}, "values": {"gap_slope_with_pressure_meV_per_GPa": -47.4, "gap_slope_with_log_volume_eV": 1.71, "least_direct_gap_slope_with_log_volume_eV": 0.91, "hydrostatic_bulk_modulus_GPa": 36.1}, "ground_state": {"method": "r²SCAN+rVV10", "program": "dft", "energy_above_hull_meV_per_atom": 0, "band_gap_eV": 1.84, "band_gap_with_spin_orbit_eV": 1.78, "magnetic_order": "none"}, "notes_on_the_results": {"notes": ["With 2% less and more volume (steps of 0.02 in ln V), and the shape and atoms relaxed, the pressure changes by +0.75 and −0.70 GPa, which is a bulk modulus of 36.1 GPa. Each 1% of volume changes a by 0.33% and c by 0.34%.", "The r²SCAN+rVV10 gap changes by −36 meV when squeezed and by +33 meV when stretched, so dE/d ln V is 1.71 eV and dE/dP is −47.4 meV per GPa.", "The least direct gap changes by −18 meV when squeezed and by +18 meV when stretched, so its dE/d ln V is 0.91 eV and its dE/dP is −25.2 meV per GPa.", "A slope of under 1 eV in the volume is within the method's error, so even its sign is unsure."]}, "run_times": {"this_property": ["r²SCAN+rVV10 relaxation in a fixed cell, 5 runs (22 atoms, 54 k-points): from 17 s (2 steps) to 28 s (3 steps) on 16 vCPUs (AMD EPYC), summing to 1.8 min.", "r²SCAN+rVV10 single point with band energies, 3 runs (22 atoms, 3×3×3 k-mesh): from 10 s (bands at 8 k-points) to 12 s (bands at 9 k-points) on 16 vCPUs (AMD EPYC), summing to 32 s.", "Together these used 37 vCPU-minutes."]}}